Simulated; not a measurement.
{"formula": "BaTaSbO6", "space_group": "P-31c", "property": "Seebeck coefficient against doping and temperature", "of": {"carriers": "electrons"}, "method": {"name": "Boltzmann equation at a constant relaxation time, on HSE06's bands with spin–orbit coupling, as our own script fitted them to its levels and r²SCAN's", "program": "The DFT code and BoltzTraP2 26.3.1", "known_error": "In our only tests with gaps over 1 eV in r²SCAN, on three oxides and TiCoSb, whose gaps reach 2.2 eV, it fell short of all 14 measured coefficients, typically by a third. Our checks add no k-points between the lines that a note describes, so a value can occasionally be off by several times what they show, above all where many bands cross near an edge, as in a supercell."}, "notes": ["Each mass is that of one parabolic band with as many electrons and the same conductivity or Seebeck coefficient.", "While one sign of carrier conducts, the coefficient depends on how the relaxation time changes with energy, and not on its length. The second set of values has scattering in proportion to the density of states, which in doped crystals missed measurements by more, nearly always falling short, and sometimes had the wrong sign.", "The highest power factor is sought among the dopings of 10¹⁷ to 10²¹ per cm³ that give the coefficient the carriers' own sign, and leave the Fermi level within 0.5 eV of the gap.", "Doping only moves the Fermi level in the static crystal's bands, which is crude at 10²¹ per cm³. Phonon drag and polarons are left out, and whether the crystal can be so doped or so heated isn't calculated.", "The remaining notes are on the crystal's structure and ground state.", "In a wide-gap oxide of Ti, V, Nb, Ta, Mo or W, the gap in r²SCAN is typically 0 to 15% below the measured edge of absorption, by our tests."], "caution": "Some of these results are doubtful; see the notes after them.", "values": {"net_doping_per_cm3": [1e+18, 1e+19, 1e+20, 1e+21], "seebeck_coefficient_microvolt_per_K": {"300 K": [-556, -359, -167, -27], "600 K": [-623, -425, -228, -54], "900 K": [-659, -461, -263, -77]}, "seebeck_coefficient_with_scattering_by_density_of_states_microvolt_per_K": {"300 K": [-520, -325, -152, -20], "600 K": [-606, -408, -214, -41], "900 K": [-643, -445, -248, -60]}, "seebeck_coefficient_by_axis_microvolt_per_K": {"a": {"300 K": [-557, -359, -168, -27], "600 K": [-623, -425, -228, -54], "900 K": [-659, -461, -263, -77]}, "c": {"300 K": [null, null, null, null], "600 K": [null, null, null, null], "900 K": [null, null, null, null]}}, "conductivity_over_relaxation_time_1e18_per_ohm_m_s": {"300 K": [0.036, 0.36, 3.5, 30], "600 K": [0.034, 0.34, 3.3, 29], "900 K": [0.032, 0.32, 3.2, 28]}, "conductivity_over_relaxation_time_by_axis_1e18_per_ohm_m_s": {"a": {"300 K": [0.053, 0.53, 5.2, 44], "600 K": [0.051, 0.51, 5.0, 43], "900 K": [0.048, 0.48, 4.8, 42]}, "c": {"300 K": [null, null, null, null], "600 K": [null, null, null, null], "900 K": [null, null, null, null]}}, "fermi_level_above_the_conduction_band_bottom_eV": {"300 K": [-0.1, -0.04, 0.03, 0.26], "600 K": [-0.26, -0.14, 0.0, 0.26], "900 K": [-0.43, -0.25, -0.06, 0.25]}, "conductivity_mass_in_electron_masses": {"300 K": [0.79, 0.79, 0.81, 0.95], "600 K": [0.83, 0.83, 0.84, 0.98], "900 K": [0.87, 0.87, 0.88, 1.0]}, "seebeck_mass_in_electron_masses": {"300 K": [1.6, 1.6, 1.5, 0.89], "600 K": [1.4, 1.4, 1.3, 0.91], "900 K": [1.2, 1.2, 1.2, 0.89]}, "highest_power_factor_over_relaxation_time_1e10_W_per_m_K2_s": {"300 K": 9.8, "600 K": 19, "900 K": 27}, "doping_at_that_power_factor_per_cm3": {"300 K": 1e+20, "600 K": 2e+20, "900 K": 3e+20}, "seebeck_coefficient_at_that_power_factor_microvolt_per_K": {"300 K": -161, "600 K": -170, "900 K": -172}, "gap_of_these_bands_eV": 4.6}, "structure": {"cell": {"a": 5.363, "c": 11.422}, "sites": [["Ba", "2b", 0, 0, 0], ["Ta", "2c", "1/3", "2/3", 0.25], ["Sb", "2d", "2/3", "1/3", 0.25], ["O", "12i", -0.0006, 0.3917, 0.1524]], "relaxed_in": "r²SCAN", "starting_structure": "a calculated one from the Alexandria database"}, "ground_state": {"method": "r²SCAN", "program": "dft", "energy_above_hull_meV_per_atom": 42, "magnetic_order": "none"}, "notes_on_the_results": {"notes": ["The bands are r²SCAN's, corrected by a fit to HSE06's own levels at 36 k-points. Near the edges the fit misses a point that is left out of it by about 5 meV, on average.", "The bands have a gap of 4.60 eV, against a gap of 3.53 eV in r²SCAN with spin–orbit coupling.", "Within 0.3 eV of their bottom, the conduction bands have minima at Γ (one valley) and at A (one valley, 0.02 eV higher). Valleys with a barrier of under 15 meV between them count as one. Where two bands cross, the interpolation can make the crossing look like a valley.", "The sums count the calculated bands' states within 1.2 eV of the band edges, with BoltzTraP2's limit on the Fermi function's argument (fd._FD_XMAX) set to 60. For the second set, our script finds the mean squared velocity at each energy in bins of 0.005 meV, on up to eight randomly shifted k-meshes.", "BoltzTraP2 interpolated the bands from 109 k-points that symmetry leaves distinct, and misses further points near the edges by about 2 meV. The crystal's lattice planes lie up to 11.4 Å apart, so each k-point near a band edge was put on a line of 16 across the zone, at right angles to those planes. As a check, the sums were repeated with lines of half as many, and with a Fourier series that is smoother from one line to the next, each time with other random shifts. That changes the given tables of Seebeck coefficients and conductivities by 5% or less, with a coefficient's size taken as at least 86 μV/K and at most 500. Any that it changes by over 5%, or doesn't give, is null, as is an axis's coefficient wherever its conductivity is. So is any mass or power factor that rests on one, or itself changes by over 10%, or whose best doping isn't settled. The values along an axis are null wherever it conducts under 2% as well as the best, since the fit's errors of a few meV can exceed the bands' own dispersion along it.", "The values without an axis are for grains of all orientations side by side. It can conduct under 5% as well along c as it does at best, so the coefficient there is of little use."]}, "run_times": {"this_property": ["r²SCAN+SOC single point with band energies, 3 runs (18 atoms, 48 k-points): from 8 s (bands at 6 k-points) to 14 s (bands at 31 k-points) on 16 vCPUs (AMD EPYC), summing to 33 s.", "Gaussian-process model of a hybrid's correction to the bands, 3 runs: 1 to 2 s each on 4 vCPUs (AMD EPYC), summing to 4 s.", "HSE06+SOC single point with band energies, 3 runs (18 atoms, 18 k-points, light settings): from 1.7 min (bands at 9 k-points) to 2.5 min (bands at 12 k-points) on 16 vCPUs (AMD EPYC), summing to 6.3 min.", "r²SCAN+SOC single point with band energies (18 atoms, 48 k-points, bands at 80 k-points): 30 s on 16 vCPUs (Intel Xeon).", "BoltzTraP2, band interpolation and Boltzmann transport, 3 runs (18 atoms, 18 bands): from 27 s (57 irreducible k-points) to 37 s (109 irreducible k-points) on 4 vCPUs (AMD EPYC), summing to 95 s.", "BoltzTraP2, band interpolation and search for valleys (18 atoms, 18 bands, 35 irreducible k-points): 4 s on 4 vCPUs (AMD EPYC).", "Together these used 2.1 vCPU-hours."]}}